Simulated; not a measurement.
{"formula": "YAuGa5", "space_group": "P4/mmm", "property": "orbital make-up of the electronic states", "method": {"name": "r²SCAN, with Löwdin's projections of the states", "program": "our DFT code", "known_error": "In our tests on 61 crystals, our DFT code and VASP agreed within 0.05 eV on a centre and 1 point on a share nine times in ten, but another choice of orbitals often changes a share by 10 to 60% of itself, and typically moves a centre by 0.1 eV, or by 0.3 for an early metal's d and 0.7 for a metal's p."}, "notes": ["Our DFT code projects the states on free atoms' orbitals, made orthogonal by Löwdin's method, and our own script averages over energy, so counts and shares are approximate.", "A shell's centre is the mean energy of the middle 80% of its filled states, over all its element's atoms, and its marks are the means around their 10% and 90% points. Its count includes its share of the bonds, so a formally empty shell has one too.", "Energies are from the Fermi level, and states are counted down to −12 eV, or −17 for Y 4d, Ga 4s and Ga 4p. A shell may have gaps between its marks, so its centre is a mean and needn't be a level. Weight in a distant band can pull a mark far out, and the centre too.", "Densities of states are of both spins, and are converged to about 5%, except beside narrow peaks and in dips. Those at the Fermi level are averaged over about 0.1 eV, so beside a steep edge they take in its tail.", "The rest of the states lies in shells that aren't named, such as most elements' outer s, or in no orbital, as between the atoms. Most metals' empty p shells aren't projected on, so their neighbours' counts and shares take in part of that weight.", "The d shell of Y is wide enough to take in part of the neighbours' states, so its weight in the filled states and at the Fermi level can be too high.", "These states are calculated without spin–orbit coupling, which would split Au 5d."], "structure": {"cell": {"a": 4.425, "c": 6.872}, "sites": [["Y", "1a", 0, 0, 0], ["Au", "1b", 0, 0, 0.5], ["Ga", "1c", 0.5, 0.5, 0], ["Ga", "4i", 0, 0.5, 0.2896]], "relaxed_in": "r²SCAN", "starting_structure": "a calculated one from the Alexandria database"}, "values": {"filled_shells": {"Y 4d": {"electrons_per_atom": 2.4, "centre_eV": -3.23, "lower_mark_eV": -7.4, "upper_mark_eV": -0.6}, "Au 5d": {"electrons_per_atom": 9.4, "centre_eV": -6.22, "lower_mark_eV": -7.6, "upper_mark_eV": -4.5}, "Ga 4s": {"electrons_per_atom": 1.2, "centre_eV": -6.44, "lower_mark_eV": -9.7, "upper_mark_eV": -1.8}, "Ga 4p": {"electrons_per_atom": 2.0, "centre_eV": -3.84, "lower_mark_eV": -8.5, "upper_mark_eV": -0.8}}, "states_at_the_fermi_level_per_eV_per_atom": 0.32, "mean_states_per_eV_per_atom_in_ranges_from_the_fermi_level": {"−1.5 to 0 eV": 0.31, "−0.3 to 0 eV": 0.33, "0 to 0.3 eV": 0.35, "0 to 1.5 eV": 0.37}, "shares_at_the_fermi_level_percent": {"Ga 4p": 53, "Ga 4s": 21, "Y 4d": 16, "Au 5d": 4, "the rest": 5}, "states_at_the_fermi_level_per_eV_per_atom_of_its_element": {"Y 4d": 0.37, "Au 5d": 0.092, "Ga 4s": 0.097, "Ga 4p": 0.24}}, "ground_state": {"method": "r²SCAN", "program": "our DFT code", "energy_above_hull_meV_per_atom": 93, "magnetic_order": "none"}, "notes_on_the_results": {"notes": ["Within 1.5 eV of the Fermi level the density of states, per eV and atom and averaged over about 0.1 eV, is highest (0.44) at +1.10 eV. Within 1.5 eV of the Fermi level it is lowest (0.27) at −0.80 eV."]}, "run_times": {"this_property": ["Our DFT code, r²SCAN single point with density of states (7 atoms, 320 k-points, 2,250-point k-mesh for the density of states): 50 s on 4 vCPUs (Intel Xeon)."]}}